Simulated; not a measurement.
{"series": "desorption of a radical, as the crystal changes (reaction: C₂H₅* → C₂H₅(g); face: (0001)-2×2 with N adatoms; cover of the other sites: H; other atom's group: H; at a surface N adatom)", "what_changes": "the crystal", "about": "These values are gathered from the members' own records, and the series may have further members that aren't given here. A pair of members is compared in the methods that have both. The methods disagree on it if two put it in opposite orders, each by more than any stated margin, and it's otherwise too close to tell if one is within that margin. Signs are counted likewise. A percentage is null where the mean size is within the margin. Agreement between methods doesn't show that they're right.", "quantities": [{"quantity": "the desorption energy, in eV", "methods_and_checks": ["Plane-wave PAW DFT on slabs in the DFT code, with no zero-point terms. A learned potential proposed the structures, r²SCAN+rVV10 converged them, and any other method is a single point on those. Too few measurements were found to check this sort of step. Against the measured barrier to methyl's desorption from GaAs(001), whose face and coverage needn't be ours, r²SCAN+rVV10 was 0.37 eV too low (19% of its size). On the same structures the error was 0.26 eV (13%) in HSE06-D3(BJ), 0.36 eV (18%) in rev-vdW-DF2, 0.74 eV (38%) in RPBE. RPBE has no dispersion term, so can put a state that dispersion binds, as it does a large adsorbed molecule, far too high. The methods' agreement is therefore also counted without it."], "members": [{"member": "AlN", "r²SCAN+rVV10": 3.86, "HSE06-D3(BJ)": 4.2, "rev-vdW-DF2": 4.09, "RPBE": 3.46, "ωB97M-V": 4.32}, {"member": "GaN", "r²SCAN+rVV10": 3.73, "HSE06-D3(BJ)": 4.06, "rev-vdW-DF2": 3.94, "RPBE": 3.31, "ωB97M-V": 4.2}, {"member": "InN", "r²SCAN+rVV10": 3.7, "HSE06-D3(BJ)": 4.01, "rev-vdW-DF2": 3.9, "RPBE": 3.28}], "agreement": {"margin": 0.03, "all methods but RPBE": {"on_each_member's_sign": {"agree": 3, "disagree": 0}, "on_each_pair's_order": {"agree": 2, "disagree": 0, "too_close_to_tell": 1}}, "all methods": {"on_each_member's_sign": {"agree": 3, "disagree": 0}, "on_each_pair's_order": {"agree": 2, "disagree": 0, "too_close_to_tell": 1}}, "HSE06-D3(BJ) against r²SCAN+rVV10": {"on_each_member's_sign": {"agree": 3, "disagree": 0}, "on_each_pair's_order": {"agree": 2, "disagree": 0, "too_close_to_tell": 1}, "mean_difference": 0.327, "mean_absolute_difference_as_percent_of_the_mean_size": 8.7, "mean_absolute_difference_in_changes_between_members_as_percent_of_their_mean_size": 18.8}, "rev-vdW-DF2 against r²SCAN+rVV10": {"on_each_member's_sign": {"agree": 3, "disagree": 0}, "on_each_pair's_order": {"agree": 2, "disagree": 0, "too_close_to_tell": 1}, "mean_difference": 0.213, "mean_absolute_difference_as_percent_of_the_mean_size": 5.7, "mean_absolute_difference_in_changes_between_members_as_percent_of_their_mean_size": 18.8}, "ωB97M-V against r²SCAN+rVV10": {"on_each_member's_sign": {"agree": 2, "disagree": 0}, "on_each_pair's_order": {"agree": 1, "disagree": 0}, "mean_difference": 0.465, "mean_absolute_difference_as_percent_of_the_mean_size": 12.3, "mean_absolute_difference_in_changes_between_members_as_percent_of_their_mean_size": 7.7}, "RPBE against r²SCAN+rVV10": {"on_each_member's_sign": {"agree": 3, "disagree": 0}, "on_each_pair's_order": {"agree": 2, "disagree": 0, "too_close_to_tell": 1}, "mean_difference": -0.413, "mean_absolute_difference_as_percent_of_the_mean_size": 11.0, "mean_absolute_difference_in_changes_between_members_as_percent_of_their_mean_size": 12.5}}}]}